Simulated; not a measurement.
{"formula": "Li3AuO3", "space_group": "P4_2/mnm", "property": "large polarons", "method": {"name": "r²SCAN, by Fröhlich's model and Feynman's solution of it, from the band masses, the Born charges and the vibrations at Γ", "program": "dft", "known_error": "In our tests on six simple semiconductors and halides, the electrons' coupling lay within 20% of the value that follows from measurements in five (listed by Devreese, arXiv:cond-mat/0004497) and was half of it in CuCl (whose measured phonon we took from memory), and holes, edges of d or f bands and compounds of Pb, Bi or Po weren't tested."}, "notes": ["Spin–orbit coupling is left out. Where an edge is made of the levels of Au, other than s levels, it can change that carrier's mass severalfold, and the other values change with the mass.", "Masses are in electron masses, at the polar phonons' energy from each band edge, and α is the Fröhlich coupling. The model leaves out short-range forces, which can trap a carrier whatever its α.", "Here k is in the reciprocal vectors of the cell that is given.", "The remaining notes are on the crystal's structure and ground state.", "In our tests on compounds of Rh, Ir, Pd, Pt or Au with oxygen or a halogen, the gap in r²SCAN was typically 30 to 50% narrower than HSE06's, which may itself be too wide."], "values": {"electron_frohlich_coupling": 3.28, "electron_polaron_binding_meV": 181, "electron_polaron_mass_m_e": 3.5, "hole_frohlich_coupling": 3.88, "hole_polaron_binding_meV": 217, "hole_polaron_mass_m_e": null, "mean_longitudinal_polar_phonon_meV": 52}, "structure": {"cell": {"a": 9.11, "c": 3.56}, "sites": [["Li", "4f", 0.1674, 0.1674, 0], ["Li", "8i", 0.1411, 0.5917, 0], ["Au", "4f", 0.3819, 0.3819, 0], ["O", "4g", 0.3931, 0.6069, 0], ["O", "8i", 0.1636, 0.381, 0]], "relaxed_in": "r²SCAN", "starting_structure": "a measured one from the Crystallography Open Database"}, "ground_state": {"method": "r²SCAN", "program": "dft", "energy_above_hull_meV_per_atom": 0, "magnetic_order": "none"}, "notes_on_the_results": {"notes": ["ε∞ is 4.04 and ε₀ is 12.3, and 1/ε∞ − 1/ε₀, as a mean over directions, is 0.160. The longitudinal polar modes that screen most lie between 20 and 85 meV. One mean stands for them only roughly.", "Electrons, at A: the conductivity mass is 1.5, and α uses ⟨√m⟩² = 1.5, over 2 bands. Summed over the polar modes, α is 3.28, and with a mean phonon of 53 meV the length √(ħ/2mω) is 6.9 Å. The polaron is bound by 181 meV, and its mass is 3.5. With the band's anisotropy, the coupling adds to the polaron's mass, to first order, as α = 3.82 would in a round band. The bands' mixing, which is left out, would make the polaron heavier. By direction and band, the masses run from about 0.92 to 4.9 or more, so one mass stands for them only roughly.", "Holes, at a point near k = (0, 0, 0.14): the conductivity mass is 1.9, and α uses ⟨√m⟩² = 2.2. Summed over the polar modes, α is 3.88, and with a mean phonon of 53 meV the length √(ħ/2mω) is 5.7 Å. The polaron is bound by 217 meV, and its mass is 6.3. With the band's anisotropy, the coupling adds to the polaron's mass, to first order, as α = 4.92 would in a round band. By direction and band, the masses run from about 1.2 to 13 or more, so one mass stands for them only roughly. So heavy a carrier, with so short a length, may really be a small polaron, which this model doesn't describe. The band is no ellipsoid, and by a rough estimate its warping could change the polaron's mass by over a fifth. So the polaron's mass counts as no value.", "Each band within 0.12 eV of an edge is calculated out to 0.4 Å⁻¹ from it, and interpolated smoothly between the calculated directions. The conductivity mass is from the carriers' mean squared speed in those bands, by Boltzmann's weights. Their kT is set to two fifths of the phonons' energy, so that a parabolic band's current would be carried at that energy.", "For the coupling and the range of masses, a band is taken as a parabola in each direction, which understates α and the polaron's mass where it flattens further out. Where it doesn't reach the phonons' energy, the parabola is fitted where it comes nearest to that, and is rough. In the coupling, a split-off band counts by its Boltzmann factor at 300 K, or is left out if it's over 0.04 eV away and flat in some direction. A polaron's mass is the conductivity mass times the factor that Feynman's whole solution gives for the ellipsoid that best fits its band."]}, "run_times": {"this_property": ["r²SCAN DFPT Γ-point phonons, permittivity and Born charges with their ground state (28 atoms, 72 k-points, further k-points of its own for the field's response): 48 s on 16 vCPUs (AMD EPYC).", "r²SCAN single point with band energies, 2 runs (28 atoms, 32 k-points, bands at 49 k-points): 8 s each on 16 vCPUs (AMD EPYC).", "r²SCAN single point with band energies (28 atoms, 32 k-points, bands at 169 k-points): 2.2 min on 4 vCPUs (Intel Xeon).", "Together these used 26 vCPU-minutes."]}}